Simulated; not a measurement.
{"formula": "Ba4PtTi3O12", "space_group": "P3m1", "property": "spin–orbit splittings at the band edges", "method": {"name": "r²SCAN with spin–orbit coupling", "program": "dft", "known_error": "In our tests on 11 semiconductors with no atom heavier than tellurium, r²SCAN's split-off energies were typically 5% under the measured ones (in Carrier and Wei, arXiv:cond-mat/0403409), while its gaps are usually too narrow, and its spin splittings have had only one test against measurement (Sakano et al., arXiv:1205.3005)."}, "notes": ["The bands, and so the gap, were made self-consistent with spin–orbit coupling, with no atom moved.", "Coordinates of k are in the reciprocal axes of the conventional cell.", "The remaining notes are on the crystal's structure and ground state.", "In our tests on compounds of Rh, Ir, Pd, Pt or Au with oxygen or a halogen, the gap in r²SCAN was typically 30 to 50% narrower than HSE06's, which may itself be too wide.", "With spin–orbit coupling a gap in r²SCAN is usually too narrow, so it needn't be nearer the real one than the gap without."], "caution": "The crystal's structure or ground state is in some doubt; see the notes after the results.", "values": {"r²SCAN_gap_without_the_coupling_eV": 1.38, "r²SCAN_gap_with_the_coupling_eV": 1.23, "valence_top_at": "near k = (0.5, 0, 0.42)", "conduction_bottom_at": "Γ", "valence_spin_splitting_meV": 0, "valence_spin_splitting_coefficient_α_eV_Å": "under 0.05", "conduction_spin_splitting_meV": 0, "conduction_spin_splitting_coefficient_α_eV_Å": "under 0.05"}, "structure": {"cell": {"a": 5.726, "c": 28.18}, "sites": [["Ba", "1a", 0, 0, 0], ["Ba", "1a", 0, 0, 0.1527], ["Ba", "1a", 0, 0, 0.4952], ["Ba", "1a", 0, 0, 0.6538], ["Ba", "1b", "1/3", "2/3", 0.2489], ["Ba", "1b", "1/3", "2/3", 0.4066], ["Ba", "1b", "1/3", "2/3", 0.7508], ["Ba", "1b", "1/3", "2/3", 0.9059], ["Ba", "1c", "2/3", "1/3", 0.0767], ["Ba", "1c", "2/3", "1/3", 0.3275], ["Ba", "1c", "2/3", "1/3", 0.5731], ["Ba", "1c", "2/3", "1/3", 0.8288], ["Pt", "1a", 0, 0, 0.3718], ["Pt", "1a", 0, 0, 0.8737], ["Pt", "1b", "1/3", "2/3", 0.533], ["Ti", "1a", 0, 0, 0.2754], ["Ti", "1a", 0, 0, 0.777], ["Ti", "1b", "1/3", "2/3", 0.0282], ["Ti", "1b", "1/3", "2/3", 0.1235], ["Ti", "1b", "1/3", "2/3", 0.6265], ["Ti", "1c", "2/3", "1/3", 0.1997], ["Ti", "1c", "2/3", "1/3", 0.4506], ["Ti", "1c", "2/3", "1/3", 0.7011], ["Ti", "1c", "2/3", "1/3", 0.9517], ["O", "3d", 0.1517, 0.8483, 0.3255], ["O", "3d", 0.1516, 0.8484, 0.8271], ["O", "3d", 0.1808, 0.8192, 0.5806], ["O", "3d", 0.1844, 0.8156, 0.0781], ["O", "3d", 0.5007, 0.4993, 0.9941], ["O", "3d", 0.5011, 0.4989, 0.6641], ["O", "3d", 0.5021, 0.4979, 0.1621], ["O", "3d", 0.5028, 0.4972, 0.4928], ["O", "3d", 0.8291, 0.1709, 0.4129], ["O", "3d", 0.8296, 0.1704, 0.9145], ["O", "3d", 0.8331, 0.1669, 0.2417], ["O", "3d", 0.833, 0.167, 0.7433]], "relaxed_in": "r²SCAN", "starting_structure": "a calculated one from the Materials Project"}, "ground_state": {"method": "r²SCAN", "program": "dft", "energy_above_hull_meV_per_atom": 3, "magnetic_order": "none"}, "notes_on_the_results": {"notes": ["Without the coupling, the conduction edge at A has three levels within 78 meV. With it, the second pair of levels there lies 29 meV higher than the first, and the third 86 meV higher. The closest fit to one threefold level has a split-off energy of 34 meV. That doesn't count as a value, since the fit misses one of the levels by 7.1 meV.", "Without the coupling, the valence edge isn't a threefold level that lies clear of the other bands, so it gets no split-off energy.", "Spins at the valence edge: the band's two branches lie within 1 meV of each other. Near L they have no splitting that is linear in k, or one with a coefficient under 0.05 eV Å. The fit gives about 0.022, which is too small to be resolved here.", "Spins at the conduction edge: the band's two branches lie within 1 meV of each other. Near Γ they have no splitting that is linear in k, or one with a coefficient under 0.05 eV Å.", "The remaining notes are on the crystal's structure and ground state.", "The ground state's band edges weren't searched for again with spin–orbit coupling, so its gap with that may be too wide."]}, "run_times": {"this_property": ["r²SCAN+SOC single point with band energies (60 atoms, 16 k-points, with a search for the band edges over many further k-points): 8.6 min on 16 vCPUs (Intel Xeon)."]}}